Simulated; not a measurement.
{"formula": "Gd(TeO3)F", "space_group": "P2_1/m", "property": "Mössbauer parameters", "of": {"nucleus": "155Gd"}, "method": {"name": "r²SCAN", "program": "dft", "known_error": "In our tests its isomer shifts missed 17 measured ones by 0.02 mm/s on average, of a range of 0.7."}, "notes": ["The parameters are for atoms at rest. Velocities are for the γ ray of 86.5 keV. The coupling is eQVzz, for the ground level's tabulated quadrupole moment Q of +1270 mb (Stone, IAEA, INDC(NDS)-0833, 2021).", "The isomer shift is against a source in SmPd₃, from the density at the nucleus by a straight line that is fitted to the measured shifts of 17 sites. Thirteen of those sites are in closely related silicides, and none is in an oxide. In our tests on three metals, Vzz was 0.4 to 1.6 times the measured one.", "Spin–orbit coupling is left out, which can move the gradients at and beside Gd and Te. In our tests it moved some heavy elements' by next to nothing, and Bi's in Bi₂Se₃ by over half.", "The gradients are those of the magnetic state, whose order, uneven filling of the orbitals or slight distortion can give a site a gradient or an asymmetry that the structure's symmetry forbids.", "The remaining notes are on the crystal's structure and ground state.", "The gap in r²SCAN is typically 20 to 30% too narrow, by our tests.", "r²SCAN can choose the wrong magnetic order, or give one to a crystal that really has none."], "caution": "The crystal's structure or ground state is in some doubt; see the notes after the results.", "structure": {"cell": {"a": 4.505, "b": 7.191, "c": 6.82, "beta": 94.78}, "sites": [["Gd", "2e", 0.0432, 0.25, 0.1241], ["Te", "2e", 0.7882, 0.25, 0.6399], ["O", "2e", 0.076, 0.25, 0.4631], ["O", "4f", 0.0608, 0.5692, 0.1794], ["F", "2e", 0.5426, 0.25, 0.1358]], "relaxed_in": "r²SCAN", "starting_structure": "a calculated one, made by putting other elements into a structure from the Materials Project or the Crystallography Open Database and relaxing it with the learned potential PET-OMat"}, "values": {"sites": {"Gd": {"isomer_shift_mm_per_s": 0.56, "quadrupole_coupling_mm_per_s": 2.79, "Vzz_1e21_V_per_m2": 6.35, "asymmetry": 0.49, "Vzz_axis": "at 29° to its shortest bond (to F)"}}}, "ground_state": {"method": "r²SCAN", "program": "dft", "energy_above_hull_meV_per_atom": 37, "magnetic_order": "ferromagnetic", "kind_of_order_is_decided_in_this_method": false}, "notes_on_the_results": {"notes": ["No hyperfine field is given, since in our tests at Eu and Gd its contact part was 3 to 8 times the whole measured field.", "The remaining notes are on the crystal's structure and ground state.", "The magnetic order is undecided, since the lowest states are too close to rank with confidence."]}, "run_times": {"this_property": ["r²SCAN single point with electric field gradients (12 atoms, 200 k-points, spin-polarised): 30 s on 16 vCPUs (Intel Xeon)."]}}